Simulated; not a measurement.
{"material": "amorphous SiO₂/largely crystalline HfO₂ with an oxide layer of 50% Ge and 50% Nb", "family": "dipole layers between amorphous silica and largely crystalline hafnia", "design": {"dopant": "Nb", "codopant": "Ge", "share": 50}, "added_cations_1e14_per_cm2": {"Ge": 3.63, "Nb": 3.63}, "method": "Learned potentials made this structure. NEP89 quenched the two films, and PET-MAD relaxed them, and then, with every mass set to 25 u, melted the middle of the stack at 5000 K, held it at 3200 K for 4.5 ps, cooled it to 1400 K in 9 ps and then to 100 K, and relaxed it. r²SCAN at 500 eV (PAW, Γ point, dipole correction) then relaxed it for up to 12 steps, towards 0.12 eV/Å. Atoms tagged 0 stayed where the potentials put them, and those tagged 2 moved as one body. The undoped stacks' and crystalline oxides' values were calculated beforehand in the DFT code, with the same PAW files. A threshold shift is the vacuum step of a blank, which is the same stack with a layer of HfO₂, less this stack's.", "check_against_measurements": "This method missed its check: for six elements, differences between mean shifts were 0.32 V off, where 0.25 was allowed and predicting no change gives 0.44. That supports a large change's direction, and not its size. The other quantities are unchecked. No measured shift was compared for Ge. No measured shift was compared for Nb.", "limits": "There is no silicon channel, gate metal or fixed charge, and the layer was put at the interface by hand. The potentials have no explicit long-range electrostatics. PET-MAD's energies favour large dipoles more than r²SCAN's do, so it probably exaggerates differences between layers. The slab's free faces can set its gap. The melt's height is fixed by an assumed volume for each oxide, which the added thickness mostly repeats.", "note": "This is one small glass. Its step scatters from glass to glass by 0.6 to 1.2 V, depending on the layer, so only the mean of many is a prediction. A state's shares are as the DFT code divides it among the atoms, and another division would give other shares.", "zero_of_the_shifts": "The blank only adds HfO₂ to HfO₂, which should shift nothing, yet its vacuum step lies 0.26 ± 0.05 V from that of the stack with no layer, for an unknown cause. So the zero of these shifts is unsure by about that much, and those from the blank were mostly more negative than the measured ones. This layer's mean shift is negative from the blank and positive from the stack with no layer, so the calculation doesn't show which way it moves a threshold.", "threshold_shift_of_all_cells_V": {"mean": -0.135, "standard_error": 0.064, "cells": 125, "mean_from_the_stack_with_no_layer": 0.124}, "r2SCAN": {"vacuum_step_hafnia_less_silica_eV": -0.959, "slab_gap_eV": 3.079, "highest_filled_state_shares": {"O": 0.95, "Si": 0.0, "Hf": 0.05, "Ge": 0.0, "Nb": 0.0}, "lowest_empty_state_shares": {"O": 0.31, "Si": 0.0, "Hf": 0.05, "Ge": 0.0, "Nb": 0.64}, "threshold_shift_V": -0.832, "largest_force_left_eV_per_angstrom": 0.075, "dopants": {"Ge": {"effective_coordination_number": 4.32, "oxygen_bond_angstrom": 1.785, "share_of_its_oxygens_on_Si": 0.22, "share_of_its_oxygens_on_Hf": 0.67}, "Nb": {"effective_coordination_number": 4.73, "oxygen_bond_angstrom": 1.938, "share_of_its_oxygens_on_Si": 0.25, "share_of_its_oxygens_on_Hf": 0.65}}, "Si_O_Si_bridges": 41, "oxygens_on_one_Si": 14, "O_O_bonds": 0}, "structure_from_the_learned_potentials": {"cell_angstrom": [10.5, 10.5, 30.0], "elements": "O O Si O Si O Si O O O O Si O Si O O Si O O O O O O Si O O O O Si O O O Si Si Si O O Si O O Si O Si O O Si Si O O Si O Si Si O Si Si O O O O O O O O O O O Si O O Si Si Hf O O Hf O Hf Hf O O O O O O Hf O Hf O O O O O Hf Hf O Hf Hf O O Hf Hf O O Hf Hf Hf O O Hf O Hf O O O O O O Hf Hf O O O Hf O Hf O O O O O O O O O O O O Hf O O O Hf Hf O O Ge O O Ge O O Ge O O O Ge O Nb Nb O O O O Nb O O Nb O O", "tags": "11100011000100101010111111001111011110100100110001010000101110011011010122222211221222221121222212211121121121211122221212121121112111112112112111111111111111111111111111", "positions_angstrom": [[5.521, 5.04, 9.936], [3.244, 5.792, 10.098], [0.717, 6.034, 11.079], [10.055, 2.446, 9.239], [4.059, 4.326, 6.289], [10.076, 6.903, 8.081], [3.238, 6.815, 11.38], [7.788, 1.17, 12.504], [9.13, 8.247, 6.202], [6.52, 6.773, 8.044], [8.006, 0.011, 6.134], [4.437, 9.387, 10.94], [5.602, 4.932, 6.223], [1.937, 6.441, 5.981], [1.043, 7.236, 10.016], [5.473, 0.71, 6.872], [8.327, 6.378, 11.105], [7.048, 4.171, 8.276], [5.482, 3.083, 16.344], [9.766, 10.467, 7.987], [8.95, 0.249, 10.385], [5.605, 8.52, 10.191], [4.048, 0.381, 10.358], [3.261, 1.644, 9.7], [8.276, 5.015, 10.255], [9.801, 6.424, 11.744], [3.003, 5.303, 5.443], [2.064, 6.485, 7.607], [8.78, 0.026, 11.969], [6.847, 2.971, 10.894], [1.798, 1.916, 10.303], [10.392, 1.994, 14.5], [3.913, 1.186, 6.716], [7.638, 8.904, 14.042], [6.928, 4.224, 9.878], [3.979, 3.079, 9.922], [1.905, 6.283, 12.164], [9.46, 9.825, 6.497], [7.207, 6.158, 12.221], [7.665, 1.368, 8.329], [1.809, 9.397, 6.239], [8.019, 7.6, 10.073], [6.841, 5.403, 7.221], [6.835, 9.361, 8.248], [8.065, 9.143, 12.476], [0.529, 2.919, 10.472], [6.793, 7.977, 9.103], [0.389, 10.054, 5.714], [3.007, 0.001, 6.006], [0.878, 5.523, 16.051], [3.948, 2.685, 5.997], [4.051, 4.608, 9.359], [1.074, 7.456, 8.442], [0.328, 6.162, 5.676], [9.141, 1.09, 9.004], [9.542, 6.713, 6.554], [10.372, 4.753, 15.059], [3.537, 4.511, 7.77], [0.933, 4.714, 17.471], [5.386, 2.183, 12.943], [0.752, 4.531, 10.415], [3.166, 1.264, 8.161], [1.465, 8.93, 7.802], [0.047, 2.599, 11.983], [3.168, 8.381, 10.914], [2.218, 7.992, 5.477], [10.255, 0.11, 12.655], [6.947, 2.533, 12.471], [8.254, 5.712, 6.441], [2.149, 1.241, 13.08], [6.946, 0.243, 7.378], [0.502, 1.485, 13.109], [9.85, 8.842, 24.119], [2.847, 2.345, 22.55], [8.096, 4.749, 24.546], [8.099, 0.935, 23.031], [9.845, 2.347, 22.548], [4.598, 0.935, 23.034], [6.359, 8.056, 20.54], [8.988, 3.947, 19.64], [2.847, 7.593, 22.534], [1.098, 9.987, 24.551], [8.357, 1.231, 20.87], [8.102, 9.991, 24.552], [9.849, 5.066, 22.731], [6.349, 8.844, 24.123], [6.347, 10.32, 22.742], [1.1, 6.181, 23.014], [1.064, 8.981, 20.448], [8.058, 6.45, 20.688], [4.595, 9.991, 24.557], [2.87, 9.254, 18.859], [9.854, 7.593, 22.531], [2.849, 3.598, 24.132], [6.348, 3.602, 24.127], [8.096, 2.305, 24.503], [2.835, 7.767, 20.426], [9.847, 3.6, 24.13], [9.85, 10.32, 22.736], [1.183, 3.796, 20.014], [3.711, 2.095, 16.817], [9.689, 8.435, 16.712], [4.6, 2.303, 24.507], [4.517, 8.939, 20.739], [4.46, 10.418, 19.293], [1.099, 0.934, 23.03], [9.856, 7.773, 20.464], [1.099, 6.427, 20.886], [1.098, 7.545, 24.49], [8.237, 0.036, 19.284], [1.099, 4.743, 24.548], [4.61, 5.292, 18.988], [9.762, 9.06, 18.814], [0.824, 9.817, 17.093], [6.348, 5.067, 22.726], [8.101, 7.551, 24.485], [6.344, 2.346, 22.547], [2.85, 5.064, 22.734], [2.813, 2.489, 20.454], [8.099, 6.184, 23.012], [6.558, 7.684, 14.289], [4.6, 4.748, 24.548], [7.236, 1.593, 18.258], [2.848, 8.842, 24.122], [1.155, 1.239, 20.898], [8.981, 3.324, 14.988], [1.094, 2.3, 24.504], [6.43, 4.318, 18.611], [4.097, 3.888, 20.193], [3.602, 4.05, 17.535], [6.35, 7.596, 22.533], [2.682, 6.286, 18.946], [4.592, 6.456, 20.8], [8.057, 7.053, 17.165], [10.083, 6.381, 18.927], [7.651, 1.895, 15.815], [4.602, 7.55, 24.485], [4.331, 1.141, 20.81], [8.152, 5.474, 18.819], [2.848, 10.318, 22.738], [8.965, 8.652, 14.9], [6.196, 6.907, 18.854], [4.599, 6.182, 23.013], [9.944, 2.457, 20.437], [2.687, 1.362, 18.576], [0.454, 7.051, 16.288], [1.106, 5.367, 19.139], [2.439, 5.652, 15.46], [4.054, 0.642, 15.162], [6.97, 3.076, 17.343], [5.318, 5.132, 14.27], [8.198, 9.976, 17.143], [5.896, 6.428, 13.287], [5.083, 6.1, 16.802], [8.193, 8.994, 20.746], [10.114, 1.112, 18.881], [6.295, 7.368, 17.078], [4.635, 9.868, 12.526], [4.047, 4.74, 15.649], [6.708, 0.263, 16.429], [6.85, 10.212, 14.615], [7.743, 3.553, 13.44], [5.033, 0.742, 17.471], [5.764, 8.933, 16.692], [1.058, 10.242, 18.838], [8.285, 4.163, 16.845], [3.284, 3.106, 15.088], [4.012, 0.954, 13.414], [6.359, 9.72, 19.255], [4.499, 6.792, 12.357]]}, "structure_after_r2SCAN": {"cell_angstrom": [10.5, 10.5, 30.0], "elements": "O O Si O Si O Si O O O O Si O Si O O Si O O O O O O Si O O O O Si O O O Si Si Si O O Si O O Si O Si O O Si Si O O Si O Si Si O Si Si O O O O O O O O O O O Si O O Si Si Hf O O Hf O Hf Hf O O O O O O Hf O Hf O O O O O Hf Hf O Hf Hf O O Hf Hf O O Hf Hf Hf O O Hf O Hf O O O O O O Hf Hf O O O Hf O Hf O O O O O O O O O O O O Hf O O O Hf Hf O O Ge O O Ge O O Ge O O O Ge O Nb Nb O O O O Nb O O Nb O O", "tags": "11100011000100101010111111001111011110100100110001010000101110011011010122222211221222221121222212211121121121211122221212121121112111112112112111111111111111111111111111", "positions_angstrom": [[5.564, 5.017, 9.959], [3.301, 5.796, 10.107], [0.746, 6.034, 11.082], [10.055, 2.446, 9.239], [4.059, 4.326, 6.289], [10.076, 6.903, 8.081], [3.277, 6.816, 11.394], [7.908, 1.109, 12.513], [9.13, 8.247, 6.202], [6.52, 6.773, 8.044], [8.006, 0.011, 6.134], [4.459, 9.4, 10.949], [5.602, 4.932, 6.223], [1.937, 6.441, 5.981], [1.064, 7.232, 10.014], [5.473, 0.71, 6.872], [8.372, 6.357, 11.038], [7.048, 4.171, 8.276], [5.73, 2.749, 16.326], [9.766, 10.467, 7.987], [8.953, 0.217, 10.357], [5.622, 8.516, 10.2], [4.074, 0.374, 10.331], [3.291, 1.645, 9.696], [8.364, 5.013, 10.157], [9.82, 6.422, 11.733], [3.003, 5.303, 5.443], [2.064, 6.485, 7.607], [8.868, -0.042, 11.941], [6.966, 2.986, 10.938], [1.824, 1.937, 10.27], [10.541, 1.793, 14.478], [3.913, 1.186, 6.716], [7.815, 8.74, 14.011], [6.984, 4.219, 9.887], [4.033, 3.067, 9.907], [1.937, 6.278, 12.159], [9.46, 9.825, 6.497], [7.196, 6.039, 12.074], [7.665, 1.368, 8.329], [1.809, 9.397, 6.239], [8.043, 7.602, 10.045], [6.841, 5.403, 7.221], [6.835, 9.361, 8.248], [8.194, 9.056, 12.45], [0.547, 2.915, 10.468], [6.793, 7.977, 9.103], [0.389, 10.054, 5.714], [3.007, 0.001, 6.006], [1.095, 5.253, 16.045], [3.948, 2.685, 5.997], [4.092, 4.602, 9.36], [1.074, 7.456, 8.442], [0.328, 6.162, 5.676], [9.141, 1.09, 9.004], [9.542, 6.713, 6.554], [10.559, 4.529, 15.054], [3.537, 4.511, 7.77], [1.171, 4.428, 17.449], [5.523, 2.105, 12.983], [0.772, 4.526, 10.428], [3.166, 1.264, 8.161], [1.465, 8.93, 7.802], [0.106, 2.552, 11.986], [3.196, 8.384, 10.939], [2.218, 7.992, 5.477], [10.379, 0.022, 12.54], [7.06, 2.474, 12.5], [8.254, 5.712, 6.441], [2.253, 1.184, 13.007], [6.946, 0.243, 7.378], [0.611, 1.387, 13.041], [10.105, 8.556, 24.097], [3.102, 2.058, 22.528], [8.35, 4.462, 24.524], [8.354, 0.648, 23.009], [10.1, 2.061, 22.526], [4.852, 0.648, 23.012], [6.595, 7.743, 20.513], [9.19, 3.613, 19.631], [3.102, 7.306, 22.512], [1.353, 9.7, 24.529], [8.61, 0.927, 20.853], [8.356, 9.705, 24.53], [10.104, 4.779, 22.709], [6.604, 8.557, 24.101], [6.602, 10.033, 22.72], [1.355, 5.894, 22.992], [1.291, 8.668, 20.429], [8.287, 6.149, 20.667], [4.85, 9.704, 24.535], [3.1, 8.963, 18.844], [10.108, 7.307, 22.509], [3.104, 3.312, 24.11], [6.603, 3.315, 24.105], [8.351, 2.019, 24.481], [3.084, 7.474, 20.405], [10.102, 3.313, 24.108], [10.105, 10.033, 22.714], [1.413, 3.49, 19.997], [3.956, 1.79, 16.772], [9.924, 8.182, 16.646], [4.855, 2.017, 24.485], [4.757, 8.645, 20.714], [4.702, 10.125, 19.274], [1.353, 0.647, 23.008], [10.086, 7.443, 20.444], [1.356, 6.124, 20.863], [1.353, 7.258, 24.468], [8.48, -0.283, 19.289], [1.354, 4.456, 24.526], [4.84, 4.995, 18.936], [10.015, 8.725, 18.784], [1.054, 9.539, 17.064], [6.603, 4.78, 22.704], [8.356, 7.264, 24.463], [6.598, 2.059, 22.525], [3.105, 4.777, 22.712], [3.057, 2.176, 20.435], [8.354, 5.897, 22.99], [6.738, 7.515, 14.218], [4.855, 4.461, 24.526], [7.428, 1.28, 18.276], [3.103, 8.555, 24.1], [1.404, 0.929, 20.87], [9.152, 3.12, 14.992], [1.349, 2.014, 24.482], [6.639, 3.996, 18.596], [4.301, 3.598, 20.115], [3.822, 3.792, 17.43], [6.605, 7.31, 22.511], [2.92, 5.995, 18.915], [4.849, 6.163, 20.756], [8.327, 6.779, 17.127], [10.31, 6.03, 18.934], [7.944, 1.637, 15.868], [4.857, 7.263, 24.463], [4.584, 0.85, 20.785], [8.385, 5.143, 18.797], [3.103, 10.031, 22.716], [9.147, 8.428, 14.852], [6.438, 6.602, 18.805], [4.854, 5.896, 22.991], [10.19, 2.15, 20.423], [2.965, 1.092, 18.555], [0.702, 6.789, 16.294], [1.353, 5.06, 19.127], [2.639, 5.329, 15.405], [4.081, 0.349, 15.177], [7.213, 2.769, 17.342], [5.416, 4.982, 14.142], [8.468, 9.705, 17.15], [5.959, 6.334, 13.216], [5.355, 5.808, 16.718], [8.439, 8.684, 20.724], [10.351, 0.798, 18.867], [6.569, 7.062, 17.036], [4.682, 9.904, 12.517], [4.267, 4.469, 15.587], [6.959, -0.017, 16.465], [7.044, 10.04, 14.625], [7.862, 3.458, 13.508], [5.253, 0.424, 17.434], [6.07, 8.642, 16.662], [1.277, 9.912, 18.824], [8.502, 3.917, 16.87], [3.596, 2.802, 14.955], [4.085, 0.946, 13.49], [6.599, 9.405, 19.225], [4.526, 6.81, 12.397]]}, "run_times": ["melt and quench of 2 cells with the learned potential PET-MAD, 64 runs (170 atoms): 2,487 to 5,472 s each on 4 vCPUs (AMD EPYC, Intel Xeon).", "r²SCAN relaxation, 128 runs (170 atoms): 121 to 1,749 s each on 16 vCPUs (AMD EPYC, Intel Xeon).", "HSE06 single point, 4 runs (170 atoms): 461 to 986 s each on 16 vCPUs (AMD EPYC, Intel Xeon)."]}